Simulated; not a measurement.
{"material": "A free film of anatase (I4₁/amd) TiO2 with (101) faces, 4 layers of cations thick, in a 2×1 cell, at its crystal's own lattice, with 1 × (O replaced by 2 F) on each face of the cell", "series": ["A free film of anatase (I4₁/amd) TiO2 with (101) faces, 4 layers of cations thick, in a 2×1 cell, at its crystal's own lattice, with both faces ended alike. What changes is the ending.", "A free film of anatase (I4₁/amd) TiO2 with (101) faces, 4 layers of cations thick, in a 2×1 cell, at its crystal's own lattice, with n × (O replaced by 2 F) on each face of the cell. What changes is the number n."], "method": "Plane-wave PAW DFT in VASP 6.6.1, with static nuclei and a 600 eV cutoff, on a neutral periodic film of Ti16O30F4 with 14 Å of vacuum and a dipole correction. It was cut from the crystal's r²SCAN+rVV10 structure (indexed on a cell of 3.775, 3.775 and 9.530 Å at 90.0°, 90.0° and 90.0°), with a face of 7.549 × 5.462 Å at 69.8°. Energies are on a 1×3 k-mesh that is shifted off Γ. Levels are on a 2×2 one with Γ, which can miss a band's edge, and so are HSE06's energies, as differences from r²SCAN+rVV10's. One-shot HSE06 is HSE06's energy and levels on r²SCAN+rVV10's orbitals, without self-consistency. There is no vibrational energy, substrate or electrode. The learned potential PET-MAD, with an electrostatic term of ours, relaxed 572 arrangements of a face on 2 cuts of the crystal, with the inside held, and then 55 whole films. With its steps, r²SCAN+rVV10 relaxed 3 structures, and this is the lowest that keeps the phase. The others ended +0.15 and +0.18 eV from it. No larger cell was searched, and no other phase unless the film fell into it. Its cations were cut only as they can be in the face's smallest cell. Every atom was free, with no symmetry. The other functionals' values are single points on that structure and on its crystal's. By our own marks, a film keeps its phase if at most a twentieth of its middle layers' bonds break, as few are new, and as vectors they lie within 0.35 Å of the crystal's on average. A bond that moves by over 1.2 Å counts as broken.", "known_errors": ["We have no measured energy for this sort of ending.", "The crystals' ionisation energies in HSE06, one-shot or self-consistent, against 9 from photoemission on oxides and GaN: 7% off on average (our mark is 10%), and 3 are too large in size; the changes between them are 71% off (mark 50%), and 24 of 27 go the right way. This missed our marks.", "A search with twice the effort, from another seed, found a lower form, by over 0.02 J/m², in 3 of 34 films with an ending or moved ions that keep their phase. The largest gain was 0.09 J/m², or 8% of their mean surface energy.", "The records give the forms so found, but a film with no such start may have missed as much.", "In PBEsol, Quantum ESPRESSO's energies for each area differ from VASP's by 1.1% on average, in 82 of our bare films.", "On average over the 83 of our bare TiO2 films that had both, one-shot HSE06 differs from self-consistent HSE06 by 1.2% in the energy for each area, -0.04 eV (-0.4%) in the ionisation energy and +0.40 eV (+10.1%) in the gap.", "All these functionals put the anatase, brookite and α-PbO₂-type crystals under rutile, but calorimetry has the first two 27 and 7 meV per cation over it (Ranade et al., 2002), so comparisons of TiO2's phases are biased against rutile."], "thickness_at_the_crystal's_density_nm": 1.4, "r²SCAN+rVV10_phase": "Of the 60 bonds that its middle has as cut, it has broken 0, and it has made 0 new. As vectors they lie 0.07 Å from the crystal's. The coordination there is 5.9. So it keeps its phase.", "energies": {"about": "The film's energy over that of its crystal and the gases, for the area of its two faces, so it's their mean. The cell takes up 4 HF and gives off 2 H2O, as free molecules at 0 K.", "surface_energy_J_per_m2": {"r²SCAN+rVV10": 0.202, "r²SCAN": 0.048, "PBEsol": 0.044, "LDA": 0.147, "one-shot HSE06": 0.027, "spread_as_percent_of_the_main_value": 87}, "the_compound's_usual_phase": "rutile (P4₂/mnm)", "the_film's_energy_over_that_phase's_crystal_and_the_gases_meV_per_cation": {"r²SCAN+rVV10": 56.6, "r²SCAN": -28.1, "PBEsol": -50.0, "LDA": 8.6, "one-shot HSE06": -82.5}, "its_own_crystal's_part_of_that_meV_per_cation": {"r²SCAN+rVV10": -4.3, "r²SCAN": -42.5, "PBEsol": -63.4, "LDA": -35.8, "one-shot HSE06": -90.5}, "coverage": "2.58 × (O replaced by 2 F) per nm²", "energy_of_the_change_from_the_bare_film_eV": {"for": "each (O replaced by 2 F)", "r²SCAN+rVV10": -1.551, "r²SCAN": -1.494, "PBEsol": -1.304, "LDA": -1.533, "one-shot HSE06": -1.326, "methods_agree_on_the_sign": "yes"}}, "r²SCAN+rVV10_stress": {"about": "The film's stress beyond its crystal's, as the mean of its two faces. It's positive where a face would shrink, and x is along the cell's first axis.", "surface_stress_N_per_m": {"xx": 1.1, "yy": 0.61, "xy": 0.0}}, "levels_eV": {"the_top's_vacuum_over_the_bottom's": {"r²SCAN+rVV10": 0.0, "r²SCAN": 0.0, "PBEsol": 0.0, "LDA": 0.0}, "about_the_edges": "Against the vacuum beside each face. The film's own edges are its last filled and first empty levels, wherever in the film they lie. The crystal's edges are those of the bulk, placed by the mean potential at the middle layers' cations, so they leave out surface states and confinement.", "the_film's_own_edges": {"r²SCAN+rVV10": {"top": {"ionisation_energy": 8.83, "electron_affinity": 6.03}, "bottom": {"ionisation_energy": 8.83, "electron_affinity": 6.03}, "gap": 2.79}, "one-shot HSE06": {"top": {"ionisation_energy": 9.52, "electron_affinity": 5.22}, "bottom": {"ionisation_energy": 9.52, "electron_affinity": 5.22}, "gap": 4.3}}, "the_crystal's_edges": {"r²SCAN+rVV10": {"top": {"ionisation_energy": 8.78, "electron_affinity": 6.24}, "bottom": {"ionisation_energy": 8.78, "electron_affinity": 6.24}, "gap": 2.54}, "one-shot HSE06": {"top": {"ionisation_energy": 9.48, "electron_affinity": 5.42}, "bottom": {"ionisation_energy": 9.48, "electron_affinity": 5.43}, "gap": 4.06}}, "change_in_the_crystal's_ionisation_energy_from_the_bare_film_as_the_faces'_mean": {"r²SCAN+rVV10": 1.04, "one-shot HSE06": 1.04, "methods_agree_on_the_sign": "yes"}}, "r²SCAN+rVV10_structure": {"about": "Coordinations are Hoppe's effective ones, with their weighted bond lengths. An anion's charge is Bader's, with its hydrogens'. A face's anions are those down to 1.2 Å under its outer layer of cations.", "space_group_within_0.05_A": "P-1", "its_cut_leaves_two_like_faces": true, "the_crystal": {"coordination": 6.0, "bond_A": 1.945, "bader_charge_e": 2.36, "anions": ["8 O on 3 cations at 1.95 Å, -1.18 e"]}, "layers_of_cations_from_the_top": {"coordination": [5.4, 5.9, 5.9, 5.4], "bond_A": [1.919, 1.944, 1.944, 1.919], "bader_charge_e": [2.35, 2.36, 2.36, 2.35]}, "spacings_between_them_A": [3.522, 3.508, 3.522], "their_changes_from_the_crystal's_percent": [0.4, 0.0, 0.4], "each_face's_anions_and_any_foreign_ones_inside": {"top": ["1 F on 1 cation at 1.76 Å, -0.58 e", "1 F on 2 cations at 1.99 Å, -0.71 e", "1 O on 2 cations at 1.82 Å, -1.01 e", "5 O on 3 cations at 1.96 Å, -1.19 e"], "bottom": ["1 F on 1 cation at 1.76 Å, -0.58 e", "1 F on 2 cations at 1.99 Å, -0.71 e", "1 O on 2 cations at 1.82 Å, -1.01 e", "5 O on 3 cations at 1.96 Å, -1.19 e"]}, "cell_A": [[7.549, 0.0, 0.0], [1.887, 5.125, 0.0], [0.0, 0.0, 29.1]], "fractional_positions": {"F": "0.1414 0.4287 0.7591; 0.0335 0.8808 0.7214; 0.3557 0.5708 0.2786; 0.2478 0.0227 0.2409", "O": "0.5350 0.8590 0.7188; 0.3939 0.4431 0.6947; 0.8843 0.4496 0.6937; 0.2078 0.1684 0.6717; 0.7139 0.1526 0.6714; 0.0693 0.7349 0.6420; 0.5668 0.7246 0.6379; 0.9593 0.1610 0.6017; 0.4640 0.1561 0.6002; 0.8180 0.7316 0.5700; 0.3187 0.7301 0.5695; 0.1405 0.4402 0.5517; 0.6414 0.4413 0.5496; 0.9993 0.0130 0.5207; 0.4955 0.0132 0.5189; 0.8939 0.4382 0.4811; 0.3899 0.4384 0.4793; 0.7479 0.0102 0.4504; 0.2488 0.0111 0.4483; 0.0706 0.7213 0.4305; 0.5713 0.7198 0.4300; 0.9253 0.2954 0.3998; 0.4300 0.2905 0.3983; 0.8224 0.7269 0.3621; 0.3201 0.7167 0.3580; 0.6754 0.2989 0.3286; 0.1814 0.2832 0.3283; 0.5049 0.0021 0.3062; 0.9954 0.0084 0.3053; 0.8542 0.5926 0.2812", "Ti": "0.1219 0.5074 0.7003; 0.6133 0.5460 0.6903; 0.4824 0.0859 0.6696; 0.9750 0.0912 0.6651; 0.0515 0.7956 0.5766; 0.5496 0.8114 0.5724; 0.4091 0.3722 0.5460; 0.9092 0.3640 0.5460; 0.4800 0.0874 0.4540; 0.9802 0.0793 0.4540; 0.8397 0.6400 0.4276; 0.3379 0.6557 0.4234; 0.4142 0.3603 0.3349; 0.9069 0.3657 0.3304; 0.7759 0.9055 0.3097; 0.2673 0.9441 0.2997"}}, "run_times": ["a crystal's r²SCAN+rVV10 relaxation in VASP, with steps from PET-MAD, 2 runs (6 atoms): 218 to 370 s each on 8 vCPUs (AMD EPYC, Intel Xeon).", "a search of the faces with the learned potential PET-MAD, 7 runs (24 to 50 atoms): 86 to 343 s each on 16 vCPUs (AMD EPYC, Intel Xeon).", "a film's r²SCAN+rVV10 relaxation in VASP, with steps from PET-MAD, 4 runs (24 to 50 atoms): 481 to 1,602 s each on 16 vCPUs (AMD EPYC, Intel Xeon).", "relaxations with the learned potential PET-MAD, 3 runs (24 to 50 atoms): 19 to 34 s each on 8 vCPUs (AMD EPYC).", "a film's single points in VASP, in r²SCAN+rVV10, r²SCAN, PBEsol and the LDA, with Bader's charges by critic2, 2 runs (24 to 50 atoms): 494 to 1,993 s each on 16 vCPUs (Intel Xeon).", "a film's one-shot HSE06 single point in VASP, after one in r²SCAN+rVV10, 2 runs (24 to 50 atoms): 247 to 1,035 s each on 16 vCPUs (AMD EPYC).", "a crystal's single points in VASP, in r²SCAN+rVV10, r²SCAN, PBEsol and the LDA, with Bader's charges by critic2, 4 runs (6 to 12 atoms): 102 to 302 s each on 8 vCPUs (AMD EPYC, Intel Xeon).", "a crystal's one-shot HSE06 single point in VASP, after one in r²SCAN+rVV10, 4 runs (6 to 12 atoms): 72 to 351 s each on 8 vCPUs (AMD EPYC, Intel Xeon).", "a film's HSE06 single point in VASP, after one in r²SCAN+rVV10 (24 atoms): 4,934 s on 16 vCPUs (AMD EPYC).", "a crystal's HSE06 single point in VASP, after one in r²SCAN+rVV10 (6 atoms): 1,306 s on 16 vCPUs (AMD EPYC).", "a molecule's r²SCAN+rVV10 relaxation in VASP, and its single points in the other functionals, 2 runs (2 to 3 atoms): 457 to 496 s each on 16 vCPUs (AMD EPYC)."]}